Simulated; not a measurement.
{"formula": "LiI", "space_group": "P6_3/mmc", "property": "effective masses", "method": {"name": "r²SCAN+rVV10 without spin–orbit coupling or phonons, as the bare bands' conductivity masses, averaged over each edge's carriers at 300 K", "program": "The DFT code and BoltzTraP2 26.3.1", "known_error": "In our tests against HSE06 with spin–orbit coupling, r²SCAN's mean masses were 8% off for the electrons of 12 semiconductors and 13% off for the holes of nine, which were mostly too light."}, "notes": ["A carrier's mass is the harmonic mean over directions.", "The distance to the next band is the least at one k-point, among the states within 0.1 eV of the edge.", "Spin–orbit coupling on its heavy atoms can change the masses markedly.", "Coordinates of k are in the reciprocal axes of the conventional cell.", "The remaining notes are on the crystal's structure and ground state.", "The gap of a halide in r²SCAN+rVV10 is typically 25 to 35% too narrow, by our tests.", "With spin–orbit coupling a gap in r²SCAN+rVV10 is usually too narrow, so it needn't be nearer the real one than the gap without."], "caution": "Some of these results are doubtful; see the notes after them.", "structure": {"cell": {"a": 4.195, "c": 6.93}, "sites": [["Li", "2a", 0, 0, 0], ["I", "2c", "1/3", "2/3", 0.25]], "relaxed_in": "r²SCAN+rVV10", "starting_structure": "a calculated one from the Materials Project"}, "values": {"electron_mass_mₑ": 0.46, "electron_masses_by_direction_mₑ": {"in the ab plane": 0.53, "along c": 0.36}, "electron_density_of_states_mass_mₑ": 1.6, "effective_density_of_conduction_states_at_300_K_per_cm3": 5.1e+19, "conduction_bottom_at": "near k = (0.5, 0, 0.31)", "distance_to_the_next_conduction_band_eV": 0.02, "hole_mass_mₑ": 1.7, "hole_masses_by_direction_mₑ": {"in the ab plane": 1.4, "along c": 2.9}, "hole_density_of_states_mass_mₑ": 4.9, "effective_density_of_valence_states_at_300_K_per_cm3": 2.7e+20, "valence_top_at": "near k = (0.1, 0, 0)", "distance_to_the_next_valence_band_eV": 0.0}, "ground_state": {"method": "r²SCAN+rVV10", "program": "dft", "energy_above_hull_meV_per_atom": 0, "magnetic_order": "none"}, "notes_on_the_results": {"notes": ["HSE06 puts the conduction bottom at Γ, so the electrons' masses may differ from these."]}, "run_times": {"this_property": ["r²SCAN+rVV10 single point with band energies, 7 runs (4 atoms, 144 k-points): from 4 s (bands at 2 k-points) to 10 s (bands at 320 k-points) on 4 vCPUs (AMD EPYC), summing to 50 s.", "BoltzTraP2, band interpolation and Boltzmann transport (4 atoms, 7 bands, 658 irreducible k-points): 51 s on 4 vCPUs (AMD EPYC).", "Together these used 6.7 vCPU-minutes."]}}